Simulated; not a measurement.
{"formula": "CrAu8Al2", "space_group": "C2/m", "property": "relaxed structure and formation energy", "method": {"name": "r²SCAN", "program": "our DFT code", "known_error": "On magnetic metals in our tests, it missed measured formation enthalpies by 0.08 eV per atom and volumes by 2% on average. Its competing phases and elements may have used any of our builds. Put on one zero, their energies agreed within 0.13 meV per atom in nine of ten, but about one magnetic run in fifty ended in another state."}, "notes": ["A learned potential took the relaxation's first steps, and DFT finished it. No distortion of lower symmetry was looked for, except any that an order of spins or orbitals brings, so the crystal may be unstable against one.", "The values with spin–orbit coupling rest on a further run, with no atom moved and the spins started along c. All the others leave it out. In our tests on six compounds, our DFT code and VASP differed by 0.01 eV per atom on average in the coupling's effect on the formation energy.", "The hull is built from a list of measured and predicted phases of these elements, in the same method. Most of those were relaxed by a learned potential and then loosely by DFT, which in a few left the potential's cell as it was.", "In our tests the cohesive energies of 22 transition metals missed by 0.4 eV per atom on average, and a compound carries its elements' errors in proportion.", "The states at the Fermi level are averaged over about 0.1 eV.", "A label such as Au1 counts that element's sites, in the structure's order.", "The formation energy is relative to antiferromagnetic bcc Cr, fcc Au and fcc Al.", "Our list of phases has no other structure of this formula, so none was compared.", "r²SCAN puts the magnetic metals Cr, Fe and Co too low in energy beside many of their compounds, so one that has been made can seem unstable, most of all where that element is among its competing phases. In our tests, the formation energies of CoSb, Co₂P, Zr₂Co, HfCo₂, FeGe, FeSi and Cr₃Si lay about 0.1 to 0.2 eV per atom above measured ones, but those of Pt's alloys with Cr or Fe (CrPt₃, FePt, FePt₃ and Fe₃Pt) lay about as far below.", "r²SCAN can give a metal moments that are too large, or that the real one lacks, and can choose the wrong order."], "values": {"formation_energy_eV_per_atom": -0.189, "energy_above_hull_meV_per_atom": 27, "cohesive_energy_eV_per_atom": 3.65, "band_gap_eV": 0.0, "states_at_fermi_level_per_eV_per_atom": 0.29, "unenhanced_sommerfeld_coefficient_mJ_per_K2_per_mol_of_atoms": 0.69, "density_g_per_cm3": 15.11, "volume_Å3_per_atom": 16.8, "magnetic_order": "ferromagnetic", "kind_of_order_is_decided_in_this_method": true, "net_moment_μB_per_formula_unit": 4.25, "formation_energy_with_spin_orbit_eV_per_atom": -0.203, "band_gap_with_spin_orbit_eV": 0.0, "states_at_fermi_level_with_spin_orbit_per_eV_per_atom": 0.3, "dimensions_of_bonding": 3, "is_polar": false, "nearest_neighbours_Å": {"Au–Al": 2.66, "Cr–Au": 2.77}, "neighbours": {"Cr": "12 Au at 2.77 to 2.97 Å [cuboctahedron]", "Au1": "3 Al (2 at 2.66 and 1 at 2.88 Å), 8 Au at 2.82 to 3.32 Å and 1 Cr at 2.94 Å", "Au2": "3 Al (1 at 2.67 and 2 at 2.88 Å), 1 Cr at 2.77 Å and 8 Au (2 at 2.83, 3 at 2.87 and 3 at 2.93 Å) [cuboctahedron]", "Au3": "3 Al (2 at 2.73 and 1 at 2.79 Å), 7 Au at 2.82 to 3.06 Å and 2 Cr at 2.97 Å", "Au4": "1 Al at 2.76 Å, 9 Au at 2.83 to 3.07 Å and 2 Cr at 2.90 Å [cuboctahedron]", "Al": "10 Au at 2.66 to 2.88 Å"}, "shortest_distances_of_other_pairs_Å": {"Al–Al": 3.29, "Cr–Al": 3.94}, "lowest_mixture_of_other_formulas": [{"formula": "Au4Al", "space_group": "P2_13", "share_of_atoms": 0.568, "formation_energy_eV_per_atom": -0.212, "structure_is_from": "the Materials Project"}, {"formula": "Au8Al3", "space_group": "R-3c", "share_of_atoms": 0.25, "formation_energy_eV_per_atom": -0.274, "structure_is_from": "the Materials Project"}, {"formula": "CrAu", "space_group": "P4/mmm", "share_of_atoms": 0.182, "formation_energy_eV_per_atom": -0.147, "structure_is_by_analogy": true}], "energy_above_that_mixture_meV_per_atom": 27}, "structure": {"cell": {"a": 14.437, "b": 4.099, "c": 6.625, "beta": 109.46}, "sites": [["Cr", "2a", 0, 0, 0], ["Au", "4i", 0.1081, 0, 0.4631], ["Au", "4i", 0.177, 0, 0.923], ["Au", "4i", 0.3502, 0, 0.7864], ["Au", "4i", 0.4594, 0, 0.2692], ["Al", "4i", 0.2815, 0, 0.3394]], "relaxed_in": "r²SCAN", "before_relaxation": {"source": "a calculated one from the Alexandria database", "space_group": "C2/m", "cell": {"a": 14.63, "b": 4.135, "c": 6.641, "beta": 109.11}, "sites": [["Cr", "2a", 0, 0, 0], ["Au", "4i", 0.1055, 0, 0.4634], ["Au", "4i", 0.1769, 0, 0.9246], ["Au", "4i", 0.3489, 0, 0.7835], ["Au", "4i", 0.4596, 0, 0.2656], ["Al", "4i", 0.2829, 0, 0.3402]]}}, "run_times": {"relaxation_and_ground_state": ["The learned potential PET-OMat, first guess at the structure, which DFT may not use (11 atoms): 7 s on 4 vCPUs (Intel Xeon).", "Our DFT code, r²SCAN single point (11 atoms, 60 k-points, spin-polarised): 12 s on 4 vCPUs (AMD EPYC).", "Our DFT code, r²SCAN single point, 14 runs (spin-polarised): from 10 s (11 atoms, 200 k-points, light settings) to 84 s (44 atoms, 72 k-points, light settings) on 16 vCPUs (AMD EPYC), summing to 6.4 min.", "Our DFT code, r²SCAN relaxation, 3 runs (spin-polarised): from 27 s (11 atoms, 225 k-points, 6 steps) to 99 s (22 atoms, 256 k-points, 5 steps) on 16 vCPUs (AMD EPYC), summing to 2.7 min.", "Our DFT code, r²SCAN single point (22 atoms, 252 k-points, spin-polarised): 9.2 min on 32 vCPUs (AMD EPYC).", "Our DFT code, r²SCAN relaxation (22 atoms, 252 k-points, spin-polarised, 5 steps): 22 min on 32 vCPUs (AMD EPYC).", "Our DFT code, r²SCAN single point with band energies (11 atoms, 512 k-points, bands at 366 k-points, spin-polarised): 43 s on 16 vCPUs (AMD EPYC).", "Our DFT code, r²SCAN single point with density of states (11 atoms, 135 k-points, 1,080-point k-mesh for the density of states, spin-polarised): 16 s on 16 vCPUs (AMD EPYC).", "Our DFT code, r²SCAN+SOC single point with density of states (11 atoms, 135 k-points, 1,080-point k-mesh for the density of states): 72 s on 16 vCPUs (AMD EPYC).", "Together these used 20 vCPU-hours."]}}